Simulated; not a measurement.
{"formula": "Ba2CaWO6", "space_group": "Fm-3m", "property": "Seebeck coefficient against doping and temperature", "of": {"carriers": "electrons"}, "method": {"name": "Boltzmann equation at a constant relaxation time, on r²SCAN's bands with spin–orbit coupling", "program": "The DFT code and BoltzTraP2 26.3.1", "known_error": "In our only tests with gaps over 1 eV in r²SCAN, on three oxides and TiCoSb, whose gaps reach 2.2 eV, it fell short of all 14 measured coefficients, typically by a third."}, "notes": ["BoltzTraP2 interpolated the bands from 59 k-points that symmetry leaves distinct, and misses further points near the edges by about 1 meV.", "Each mass is that of one parabolic band with as many electrons and the same conductivity or Seebeck coefficient.", "While one sign of carrier conducts, the coefficient depends on how the relaxation time changes with energy, and not on its length. The second set of values has scattering in proportion to the density of states, which in doped crystals missed measurements by more, nearly always falling short, and sometimes had the wrong sign.", "The highest power factor is sought among the dopings of 10¹⁷ to 10²¹ per cm³ that give the coefficient the carriers' own sign, and leave the Fermi level within 0.5 eV of the gap.", "Doping only moves the Fermi level in the static crystal's bands, which is crude at 10²¹ per cm³. Phonon drag and polarons are left out, and whether the crystal can be so doped or so heated isn't calculated.", "The remaining notes are on the crystal's structure and ground state.", "In a wide-gap oxide of Ti, V, Nb, Ta, Mo or W, the gap in r²SCAN is typically 0 to 15% below the measured edge of absorption, by our tests."], "values": {"net_doping_per_cm3": [1e+18, 1e+19, 1e+20, 1e+21], "seebeck_coefficient_microvolt_per_K": {"300 K": [-602, -405, -214, -73], "600 K": [-697, -499, -304, -131], "900 K": [-748, -550, -353, -166]}, "seebeck_coefficient_with_scattering_by_density_of_states_microvolt_per_K": {"300 K": [-548, -351, -166, -33], "600 K": [-637, -439, -244, -75], "900 K": [-688, -490, -293, -111]}, "conductivity_over_relaxation_time_1e18_per_ohm_m_s": {"300 K": [0.031, 0.31, 3.0, 27], "600 K": [0.028, 0.28, 2.8, 25], "900 K": [0.025, 0.25, 2.5, 23]}, "fermi_level_above_the_conduction_band_bottom_eV": {"300 K": [-0.12, -0.06, 0.01, 0.14], "600 K": [-0.29, -0.17, -0.05, 0.12], "900 K": [-0.49, -0.31, -0.13, 0.08]}, "conductivity_mass_in_electron_masses": {"300 K": [0.92, 0.92, 0.93, 1.0], "600 K": [1.0, 1.0, 1.0, 1.1], "900 K": [1.1, 1.1, 1.1, 1.2]}, "seebeck_mass_in_electron_masses": {"300 K": [2.3, 2.3, 2.3, 2.5], "600 K": [2.4, 2.4, 2.4, 2.5], "900 K": [2.4, 2.4, 2.4, 2.4]}, "highest_power_factor_over_relaxation_time_1e10_W_per_m_K2_s": {"300 K": 16, "600 K": 44, "900 K": 62}, "doping_at_that_power_factor_per_cm3": {"300 K": 3e+20, "600 K": 8e+20, "900 K": 1e+21}, "seebeck_coefficient_at_that_power_factor_microvolt_per_K": {"300 K": -130, "600 K": -143, "900 K": -169}, "gap_of_these_bands_eV": 3.25}, "structure": {"cell": {"a": 8.405}, "sites": [["Ba", "8c", 0.25, 0.25, 0.25], ["Ca", "4a", 0, 0, 0], ["W", "4b", 0.5, 0.5, 0.5], ["O", "24e", 0.2711, 0, 0]], "relaxed_in": "r²SCAN", "starting_structure": "a calculated one from the Materials Project"}, "ground_state": {"method": "r²SCAN", "program": "dft", "energy_above_hull_meV_per_atom": 0, "magnetic_order": "none"}, "notes_on_the_results": {"notes": ["The bands have a gap of 3.25 eV, against a gap of 3.27 eV without spin–orbit coupling.", "Within 0.3 eV of their bottom, the conduction bands have minima at X (3 valleys) and at Γ (one valley, 0.23 eV higher). Valleys with a barrier of under 15 meV between them count as one."]}, "run_times": {"this_property": ["r²SCAN+SOC single point with band energies, 2 runs (10 atoms, 4×4×4 k-mesh): 6 s (bands at 20 k-points) and 15 s (bands at 67 k-points) on 16 vCPUs (Intel Xeon).", "BoltzTraP2, band interpolation and Boltzmann transport (10 atoms, 12 bands, 59 irreducible k-points): 6 s on 4 vCPUs (AMD EPYC).", "BoltzTraP2, band interpolation and search for valleys (10 atoms, 12 bands, 59 irreducible k-points): 3 s on 4 vCPUs (AMD EPYC).", "Together these used 6.2 vCPU-minutes."]}}